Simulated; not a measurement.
{"formula": "AlPS4", "space_group": "P-42c", "property": "Raman spectrum", "method": {"name": "harmonic modes at Γ, from force constants by displacements in r²SCAN+rVV10, and Born charges and Raman tensors by perturbation theory in r²SCAN, with Placzek's formula for a powder's areas at 532 nm and 300 K, off resonance", "program": "The DFT code, with our own scripts for the modes, their symmetries and their areas", "known_error": "In our tests on 40 insulators, half of 110 measured Raman lines were met within 1.4%, and nine in ten within 7%; the line of largest area was the one that is measured strongest in 8 of 10 crystals (whose spectra we took from memory), and no efficiency was set against a measured one."}, "notes": ["Strongest means of largest area. Widths aren't calculated, and a narrow line may stand taller.", "Polar modes are given at their transverse frequencies, with only the Raman area that is scattered within about 15 cm⁻¹ of those. Their longitudinal and oblique waves scatter at other frequencies, and are left out of the lines, the total and the shares.", "Stability away from Γ wasn't calculated.", "The remaining notes are on the crystal's structure and ground state.", "The gap in r²SCAN+rVV10 is typically 20 to 30% too narrow, by our tests."], "values": {"lines_allowed_by_symmetry": 19, "strongest_line_cm-1": 426, "strongest_line_percent_of_area": 43, "strongest_line_efficiency_1e-9_per_cm_per_sr": 1000, "total_efficiency_1e-9_per_cm_per_sr": 2400, "lines": [{"frequency_cm-1": 67, "symmetry": "E", "area_percent_of_strongest": 7, "kinetic_energy_and_motion": "S 73%"}, {"frequency_cm-1": 77, "symmetry": "E", "area_percent_of_strongest": 2, "kinetic_energy_and_motion": "S 92%"}, {"frequency_cm-1": 130, "symmetry": "B2", "area_percent_of_strongest": "<1", "kinetic_energy_and_motion": "S 64%, Al 33%"}, {"frequency_cm-1": 133, "symmetry": "E", "area_percent_of_strongest": "<1", "kinetic_energy_and_motion": "S 68%, Al 27%"}, {"frequency_cm-1": 144, "symmetry": "A1", "area_percent_of_strongest": 48, "kinetic_energy_and_motion": "S 100%"}, {"frequency_cm-1": 153, "symmetry": "B1", "area_percent_of_strongest": 7, "kinetic_energy_and_motion": "S 100%"}, {"frequency_cm-1": 210, "symmetry": "E", "area_percent_of_strongest": 38, "kinetic_energy_and_motion": "S 75%, P 21%"}, {"frequency_cm-1": 228, "symmetry": "B2", "area_percent_of_strongest": 6, "kinetic_energy_and_motion": "S 74%, P 22%"}, {"frequency_cm-1": 340, "symmetry": "E", "area_percent_of_strongest": 8, "kinetic_energy_and_motion": "S 72%, Al 16%"}, {"frequency_cm-1": 348, "symmetry": "B1", "area_percent_of_strongest": "<1", "kinetic_energy_and_motion": "S 100%"}, {"frequency_cm-1": 348, "symmetry": "A1", "area_percent_of_strongest": 1, "kinetic_energy_and_motion": "S 100%"}, {"frequency_cm-1": 388, "symmetry": "B2", "area_percent_of_strongest": 3, "kinetic_energy_and_motion": "S 53%, Al 41%"}, {"frequency_cm-1": 392, "symmetry": "E", "area_percent_of_strongest": 5, "kinetic_energy_and_motion": "S 51%, Al 42%"}, {"frequency_cm-1": 426, "symmetry": "B1", "area_percent_of_strongest": "<1", "kinetic_energy_and_motion": "S 100%"}, {"frequency_cm-1": 426, "symmetry": "A1", "area_percent_of_strongest": 100, "kinetic_energy_and_motion": "S 100%"}, {"frequency_cm-1": 449, "symmetry": "E", "area_percent_of_strongest": "<1", "kinetic_energy_and_motion": "Al 45%, S 32%, P 22%"}, {"frequency_cm-1": 560, "symmetry": "B2", "area_percent_of_strongest": 1, "kinetic_energy_and_motion": "P 52%, S 40%; stretches P–S"}, {"frequency_cm-1": 571, "symmetry": "E", "area_percent_of_strongest": 6, "kinetic_energy_and_motion": "P 49%, S 40%; stretches P–S"}, {"frequency_cm-1": 597, "symmetry": "E", "area_percent_of_strongest": "<1", "kinetic_energy_and_motion": "P 50%, S 28%, Al 22%; stretches P–S"}], "optical_modes_by_where_symmetry_allows_them": {"Raman": "3A1 + 3B1", "Raman and infrared": "4B2 + 9E", "neither Raman nor infrared": "5A2"}, "mean_electronic_permittivity": 4.14}, "structure": {"cell": {"a": 5.678, "c": 8.967}, "sites": [["Al", "2a", 0, 0, 0.25], ["P", "2b", 0.5, 0, 0.25], ["S", "8n", 0.2042, 0.2764, 0.6235]], "relaxed_in": "r²SCAN+rVV10", "starting_structure": "a calculated one from the Materials Project"}, "ground_state": {"method": "r²SCAN+rVV10", "program": "dft", "energy_above_hull_meV_per_atom": 0, "magnetic_order": "none"}, "run_times": {"this_property": ["r²SCAN+rVV10 finite-difference Γ-point phonons with their ground state (12 atoms, 36 k-points): 31 s on 16 vCPUs (AMD EPYC).", "r²SCAN DFPT permittivity and Born charges with their ground state (12 atoms, 36 k-points, further k-points of its own for the field's response): 9 s on 16 vCPUs (Intel Xeon).", "r²SCAN DFPT Raman tensors and χ⁽²⁾ with their ground state (12 atoms, 18 k-points, 48-point k-mesh for the density and further k-points of its own for the field's response): 27 s on 16 vCPUs (AMD EPYC).", "Together these used 18 vCPU-minutes."]}}